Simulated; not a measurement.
{"material": "Pd₃Sn on Ga₂AsP(001)", "family": "metallic compounds on III–V and II–VI semiconductors", "design": {"semiconductor": "Ga2AsP", "face": "(001)", "contact": "Pd3Sn"}, "name": "Pd₃Sn on Ga₂AsP(001)", "semiconductor": "Ga2AsP", "semiconductor_face": "(001)", "contact": "Pd3Sn", "contact_structure": "relaxed from COD 9004160", "contact_space_group": "Pm-3m", "spin": "none, so any magnetic order is left out", "terminating_element": null, "segregated_element": null, "method": "Periodic cells of alternating semiconductor and contact, each with two interfaces and its own orientation of the contact, which takes the strain. The learned potential PET-MAD chose each cell's endings and arrangement. Our DFT code then relaxed all but the semiconductor's middle in r²SCAN (PAW, 480 eV). A barrier joins r²SCAN's Fermi level to the bulk's HSE06 band edges through the electrostatic potential in that middle, with spin–orbit coupling in the valence edge. It and the interface energy are means of the cell's two interfaces. The interface energy is against the bulk semiconductor and the strained contact, whose strain energy is the learned potential's, at the chemical potentials given, which are in the middle of any range that is left free, and against the pure element for any added atoms. That with no reservoir has each cell at the potentials that favour it least, of those that the two crystals allow with the difference between the two mixed elements held as given. A relaxation has settled once its forces are under 0.12 eV/Å and the next step promises under 0.03 eV, or once they are under 0.35 eV/Å and two steps have gained under 0.03 eV.", "check_against_measurements": {"summary": "This method failed its comparison with measurements on such contacts. Against 47 published barriers of cleanly laid contacts on III–V crystals, nearly all pure metals and two on an antimony-covered face, it was 0.30 eV off (root mean square), and 0.19 eV too low on average. The difference between two contacts on one crystal was 0.22 eV off, which is worse than the 0.17 eV of predicting none, though the difference between two semiconductors under one metal did beat that. These compounds, the ordered alloys and interface energies are unchecked. So these values are this method's, and aren't known to be a real contact's.", "properties": {}}, "notes": ["arsenic's chemical potential is against its layers as r²SCAN relaxed them, which lie much further apart than in grey arsenic", "every interface is clean and at 0 K; the search lets the outer 3 to 4 Å of each crystal mix, which for a reactive metal can take up most or all of the contact, as that may be only 11 Å thick", "the search is short and can miss the lowest arrangement, and the barriers have no image lowering or band bending", "the k-mesh is shifted to leave out the zone's centre, so states at a band's very edge aren't sampled; a negative barrier means that the Fermi level lies in the band, and its size is rough", "VASP supplied the band edges' small steps from the k-mesh to the true extrema, and the spin–orbit shift", "the two mixed elements' chemical potentials differ as the energies of formation of GaAs and GaP do, or as nearly as the contact allows", "Ga₂AsP is an ordered crystal, which stands for the alloy with equal parts"], "caution": "Some of these results are doubtful; see the notes after them.", "electron_barrier_eV": 1.15, "hole_barrier_eV": 0.66, "hse06_band_gap_eV": 1.81, "interface_energy_J_per_m2": 0.56, "interface_energy_with_no_reservoir_J_per_m2": 0.98, "values_are": "means over the cells", "cells_without_a_result": 0, "barrier_standard_error_eV": 0.1, "barrier_standard_error_is": "from the 0.14 eV by which such a contact's cells usually scatter", "chemical_potentials_against_the_elements_eV": {"Ga": -0.44, "As": -0.44, "P": -0.59, "Pd": -0.36, "Sn": -1.08}, "cells": [{"contact_face": "(100)", "contact_strains_percent": [-1.8, -1.8], "area_angstrom2": 61.8, "formula": "As20Ga40P20Pd44Sn12", "electron_barrier_eV": 1.1, "hole_barrier_eV": 0.71, "interface_energy_J_per_m2": 0.34, "k_mesh": [4, 4, 1], "largest_force_eV_per_angstrom": 0.045, "relaxation_settled": true, "thickest_mixed_layer_angstrom": 0.0, "contact_atoms": 56, "contact_atoms_over_3.6_angstrom_from_the_semiconductors": 36, "structure_from_the_learned_potential": {"lattice_angstrom": [[7.861, 0.0, 0.0], [0.0, 7.861, 0.0], [-0.006, 1.97, 41.889]], "species": ["Sn", "Sn", "Sn", "Sn", "Pd", "Pd", "Pd", "Pd", "Pd", "Pd", "Pd", "Pd", "Pd", "Pd", "Pd", "Pd", "P", "P", "P", "P", "Ga", "Ga", "Ga", "Ga", "As", "As", "As", "As", "Ga", "Ga", "Ga", "Ga", "P", "P", "P", "P", "Ga", "Ga", "Ga", "Ga", "As", "As", "As", "As", "Ga", "Ga", "Ga", "Ga", "P", "P", "P", "P", "Ga", "Ga", "Ga", "Ga", "As", "As", "As", "As", "Ga", "Ga", "Ga", "Ga", "P", "P", "P", "P", "Ga", "Ga", "Ga", "Ga", "As", "As", "As", "As", "Ga", "Ga", "Ga", "Ga", "P", "P", "P", "P", "Ga", "Ga", "Ga", "Ga", "As", "As", "As", "As", "Ga", "Ga", "Ga", "Ga", "Pd", "Pd", "Pd", "Pd", "Pd", "Pd", "Pd", "Pd", "Pd", "Pd", "Pd", "Pd", "Sn", "Sn", "Sn", "Sn", "Pd", "Pd", "Pd", "Pd", "Pd", "Pd", "Pd", "Pd", "Pd", "Sn", "Pd", "Sn", "Pd", "Sn", "Pd", "Sn", "Pd", "Pd", "Pd", "Pd", "Pd", "Pd", "Pd", "Pd"], "cartesian_positions_angstrom": [[3.935, 1.964, -16.037], [0.004, 5.894, -16.037], [3.935, 5.895, -16.04], [0.004, 1.964, -16.04], [5.901, 7.86, -16.0], [5.899, 3.929, -16.0], [1.969, 7.86, -16.0], [1.97, 3.929, -16.0], [3.935, 3.931, -13.984], [0.005, 7.861, -13.984], [3.935, -0.006, -13.986], [0.005, 3.924, -13.986], [1.968, 5.894, -13.891], [5.898, 1.963, -13.891], [5.904, 5.894, -13.891], [1.974, 1.963, -13.891], [5.898, 7.862, -12.586], [5.899, 3.932, -12.585], [1.968, 7.862, -12.585], [1.968, 3.932, -12.586], [0.004, 3.927, -11.173], [3.934, 7.858, -11.173], [0.004, 7.856, -11.173], [3.934, 3.926, -11.173], [0.0, 1.961, -9.746], [3.931, 5.892, -9.746], [0.0, 5.892, -9.746], [3.931, 1.961, -9.746], [1.966, 1.964, -8.302], [1.965, 5.895, -8.302], [5.895, 1.964, -8.302], [5.897, 5.895, -8.302], [5.896, -0.002, -6.963], [5.895, 3.929, -6.962], [1.965, 7.859, -6.963], [1.965, 3.929, -6.962], [0.0, 0.0, -5.61], [7.861, 3.931, -5.61], [3.93, 7.862, -5.61], [3.93, 3.931, -5.61], [0.0, 1.965, -4.171], [0.0, 5.896, -4.171], [3.93, 1.965, -4.171], [3.93, 5.896, -4.171], [5.896, 1.965, -2.731], [5.896, 5.896, -2.731], [1.965, 1.965, -2.731], [1.965, 5.896, -2.731], [5.896, 0.0, -1.39], [5.896, 3.931, -1.39], [1.965, 7.862, -1.39], [1.965, 3.931, -1.39], [0.0, 0.0, -0.048], [7.861, 3.931, -0.048], [3.93, 7.862, -0.048], [3.93, 3.931, -0.048], [0.0, 1.965, 1.39], [0.0, 5.896, 1.39], [3.93, 1.965, 1.39], [3.93, 5.896, 1.39], [5.896, 1.965, 2.83], [5.896, 5.896, 2.83], [1.965, 1.965, 2.83], [1.965, 5.896, 2.83], [5.896, 0.0, 4.172], [5.896, 3.931, 4.172], [1.965, 7.862, 4.172], [1.965, 3.931, 4.172], [0.0, 0.0, 5.513], [7.861, 3.931, 5.513], [3.93, 7.862, 5.513], [3.93, 3.931, 5.513], [-0.001, 1.964, 6.952], [-0.001, 5.895, 6.952], [3.929, 1.964, 6.951], [3.929, 5.895, 6.951], [5.894, 1.966, 8.388], [5.894, 5.897, 8.388], [1.964, 1.966, 8.388], [1.964, 5.897, 8.388], [5.895, 3.93, 9.735], [5.895, 7.862, 9.735], [1.964, 7.862, 9.736], [1.964, 3.931, 9.736], [3.93, 7.863, 11.082], [-0.001, 3.932, 11.083], [3.93, 3.933, 11.082], [-0.001, 7.863, 11.082], [3.927, 5.897, 12.541], [-0.003, 1.966, 12.542], [-0.003, 5.897, 12.541], [3.927, 1.966, 12.54], [5.89, 1.97, 14.044], [5.891, 5.902, 14.044], [1.961, 1.971, 14.044], [1.959, 5.901, 14.045], [3.925, 1.964, 15.647], [7.856, 5.894, 15.647], [5.896, 0.005, 15.654], [1.965, 3.935, 15.654], [1.955, 0.005, 15.654], [5.885, 3.935, 15.654], [7.856, 1.976, 15.646], [3.925, 5.906, 15.645], [5.892, 1.971, 17.724], [1.959, 1.97, 17.724], [5.889, 5.901, 17.724], [1.962, 5.902, 17.724], [3.927, 0.006, 17.65], [-0.003, 3.937, 17.65], [-0.004, 0.005, 17.65], [3.927, 3.936, 17.65], [-0.002, 5.906, 19.738], [1.958, 3.936, 19.742], [-0.002, 1.966, 19.741], [1.967, 0.005, 19.743], [3.928, 5.897, 19.741], [5.897, 3.936, 19.743], [3.928, 1.975, 19.738], [5.888, 0.005, 19.742], [1.961, 5.901, 21.79], [-0.001, 3.934, 21.77], [1.964, 1.971, 21.79], [-0.001, 0.005, 21.77], [5.895, 5.901, 21.79], [3.929, 3.936, 21.77], [5.892, 1.97, 21.79], [3.929, 0.004, 21.77], [-0.0, 5.913, 23.83], [1.953, 3.936, 23.829], [-0.0, 1.96, 23.828], [1.975, 0.005, 23.828], [3.93, 5.89, 23.828], [5.906, 3.936, 23.828], [3.93, 1.982, 23.83], [5.884, 0.005, 23.829]]}, "structure_relaxed_in_r2scan": {"lattice_angstrom": [[7.861, 0.0, 0.0], [0.0, 7.861, 0.0], [-0.005, 1.97, 41.863]], "species": ["Sn", "Sn", "Sn", "Sn", "Pd", "Pd", "Pd", "Pd", "Pd", "Pd", "Pd", "Pd", "Pd", "Pd", "Pd", "Pd", "P", "P", "P", "P", "Ga", "Ga", "Ga", "Ga", "As", "As", "As", "As", "Ga", "Ga", "Ga", "Ga", "P", "P", "P", "P", "Ga", "Ga", "Ga", "Ga", "As", "As", "As", "As", "Ga", "Ga", "Ga", "Ga", "P", "P", "P", "P", "Ga", "Ga", "Ga", "Ga", "As", "As", "As", "As", "Ga", "Ga", "Ga", "Ga", "P", "P", "P", "P", "Ga", "Ga", "Ga", "Ga", "As", "As", "As", "As", "Ga", "Ga", "Ga", "Ga", "P", "P", "P", "P", "Ga", "Ga", "Ga", "Ga", "As", "As", "As", "As", "Ga", "Ga", "Ga", "Ga", "Pd", "Pd", "Pd", "Pd", "Pd", "Pd", "Pd", "Pd", "Pd", "Pd", "Pd", "Pd", "Sn", "Sn", "Sn", "Sn", "Pd", "Pd", "Pd", "Pd", "Pd", "Pd", "Pd", "Pd", "Pd", "Sn", "Pd", "Sn", "Pd", "Sn", "Pd", "Sn", "Pd", "Pd", "Pd", "Pd", "Pd", "Pd", "Pd", "Pd"], "cartesian_positions_angstrom": [[3.933, 1.965, -16.025], [0.002, 5.896, -16.025], [3.933, 5.896, -16.026], [0.003, 1.966, -16.026], [5.899, 7.862, -15.989], [5.897, 3.931, -15.989], [1.967, 7.861, -15.989], [1.968, 3.931, -15.989], [3.933, 3.934, -13.972], [0.003, 7.865, -13.972], [3.933, -0.003, -13.974], [0.003, 3.928, -13.974], [1.965, 5.896, -13.856], [5.896, 1.965, -13.856], [5.902, 5.896, -13.856], [1.971, 1.965, -13.856], [5.898, 7.861, -12.56], [5.898, 3.93, -12.56], [1.968, 7.861, -12.56], [1.967, 3.93, -12.56], [0.002, 3.931, -11.192], [3.932, 7.862, -11.192], [0.002, 7.861, -11.192], [3.932, 3.931, -11.192], [0.0, 1.965, -9.756], [3.931, 5.896, -9.756], [0.0, 5.896, -9.756], [3.931, 1.966, -9.756], [1.965, 1.965, -8.314], [1.966, 5.896, -8.314], [5.896, 1.965, -8.314], [5.896, 5.896, -8.314], [5.896, 0.0, -6.963], [5.896, 3.931, -6.963], [1.965, 7.862, -6.963], [1.965, 3.931, -6.963], [0.0, 0.0, -5.61], [7.861, 3.931, -5.61], [3.93, 7.862, -5.61], [3.93, 3.931, -5.61], [0.0, 1.965, -4.171], [0.0, 5.896, -4.171], [3.93, 1.965, -4.171], [3.93, 5.896, -4.171], [5.896, 1.965, -2.731], [5.896, 5.896, -2.731], [1.965, 1.965, -2.731], [1.965, 5.896, -2.731], [5.896, 0.0, -1.39], [5.896, 3.931, -1.39], [1.965, 7.862, -1.39], [1.965, 3.931, -1.39], [0.0, 0.0, -0.048], [7.861, 3.931, -0.048], [3.93, 7.862, -0.048], [3.93, 3.931, -0.048], [0.0, 1.965, 1.39], [0.0, 5.896, 1.39], [3.93, 1.965, 1.39], [3.93, 5.896, 1.39], [5.896, 1.965, 2.83], [5.896, 5.896, 2.83], [1.965, 1.965, 2.83], [1.965, 5.896, 2.83], [5.896, 0.0, 4.172], [5.896, 3.931, 4.172], [1.965, 7.862, 4.172], [1.965, 3.931, 4.172], [0.0, 0.0, 5.513], [7.861, 3.931, 5.513], [3.93, 7.862, 5.513], [3.93, 3.931, 5.513], [-0.001, 1.966, 6.955], [-0.001, 5.896, 6.955], [3.929, 1.966, 6.955], [3.929, 5.896, 6.955], [5.894, 1.966, 8.403], [5.894, 5.897, 8.403], [1.964, 1.966, 8.403], [1.964, 5.897, 8.402], [5.893, 3.932, 9.752], [5.893, 7.862, 9.752], [1.963, 7.862, 9.752], [1.963, 3.932, 9.752], [3.928, 7.863, 11.102], [-0.002, 3.932, 11.102], [3.928, 3.933, 11.102], [-0.002, 7.864, 11.102], [3.927, 5.898, 12.549], [-0.004, 1.968, 12.549], [-0.004, 5.898, 12.548], [3.927, 1.967, 12.548], [5.891, 1.969, 14.039], [5.892, 5.9, 14.039], [1.962, 1.969, 14.039], [1.96, 5.9, 14.039], [3.926, 1.968, 15.651], [7.856, 5.899, 15.652], [5.892, 0.004, 15.649], [1.962, 3.935, 15.649], [1.959, 0.004, 15.649], [5.89, 3.935, 15.649], [7.856, 1.971, 15.649], [3.926, 5.902, 15.649], [5.893, 1.97, 17.724], [1.959, 1.97, 17.724], [5.89, 5.9, 17.724], [1.963, 5.901, 17.724], [3.926, 0.005, 17.619], [-0.004, 3.936, 17.619], [-0.004, 0.004, 17.62], [3.926, 3.935, 17.62], [-0.004, 5.904, 19.718], [1.958, 3.935, 19.732], [-0.004, 1.967, 19.721], [1.965, 0.005, 19.732], [3.927, 5.898, 19.721], [5.895, 3.935, 19.732], [3.926, 1.973, 19.719], [5.888, 0.005, 19.732], [1.96, 5.9, 21.801], [-0.004, 3.935, 21.757], [1.963, 1.97, 21.801], [-0.003, 0.005, 21.756], [5.894, 5.901, 21.801], [3.927, 3.936, 21.756], [5.89, 1.97, 21.801], [3.927, 0.004, 21.757], [-0.003, 5.906, 23.836], [1.957, 3.936, 23.826], [-0.003, 1.965, 23.834], [1.967, 0.005, 23.826], [3.927, 5.896, 23.834], [5.897, 3.936, 23.826], [3.927, 1.975, 23.836], [5.888, 0.005, 23.826]]}}, {"contact_face": "(100)", "contact_strains_percent": [-1.8, -1.8], "area_angstrom2": 77.2, "formula": "As20Ga44P25Pd56Sn15", "electron_barrier_eV": 1.2, "hole_barrier_eV": 0.6, "interface_energy_J_per_m2": 0.79, "rough_electron_barriers_at_the_semiconductors_upper_and_lower_faces_from_the_field_in_its_middle_eV": [1.27, 1.14], "k_mesh": [4, 4, 1], "largest_force_eV_per_angstrom": 0.071, "relaxation_settled": true, "thickest_mixed_layer_angstrom": 2.5, "contact_atoms": 71, "contact_atoms_over_3.6_angstrom_from_the_semiconductors": 38, "structure_from_the_learned_potential": {"lattice_angstrom": [[-7.861, 3.931, 0.0], [-3.93, -7.861, 0.0], [-2.254, 3.553, 38.907]], "species": ["Sn", "Sn", "Sn", "Sn", "Sn", "Pd", "Pd", "Pd", "Pd", "Pd", "Pd", "Pd", "Pd", "P", "P", "P", "Pd", "Pd", "Pd", "Pd", "P", "Pd", "Pd", "Pd", "P", "Ga", "Pd", "Ga", "Ga", "Ga", "Ga", "As", "As", "As", "As", "As", "Ga", "Ga", "Ga", "Ga", "Ga", "P", "P", "P", "P", "P", "Ga", "Ga", "Ga", "Ga", "Ga", "As", "As", "As", "As", "As", "Ga", "Ga", "Ga", "Ga", "Ga", "P", "P", "P", "P", "P", "Ga", "Ga", "Ga", "Ga", "Ga", "As", "As", "As", "As", "As", "Ga", "Ga", "Ga", "Ga", "Ga", "P", "P", "P", "P", "P", "Ga", "Ga", "Ga", "Ga", "Ga", "As", "As", "As", "As", "As", "Ga", "Ga", "Ga", "Ga", "Ga", "P", "P", "P", "P", "P", "Ga", "Pd", "Ga", "Pd", "Pd", "Ga", "Ga", "Pd", "Pd", "Pd", "Pd", "Pd", "Pd", "Pd", "Pd", "Pd", "Pd", "Sn", "Pd", "Sn", "Pd", "Sn", "Sn", "Sn", "Pd", "Pd", "Pd", "Pd", "Pd", "Pd", "Pd", "Pd", "Pd", "Pd", "Sn", "Sn", "Sn", "Sn", "Sn", "Pd", "Pd", "Pd", "Pd", "Pd", "Pd", "Pd", "Pd", "Pd", "Pd", "Pd", "Pd", "Pd", "Pd", "Pd"], "cartesian_positions_angstrom": [[-7.531, 2.382, -16.397], [-2.86, -3.872, -16.401], [-5.269, -0.859, -16.34], [-8.306, -3.18, -16.354], [-5.991, -6.298, -16.309], [-5.622, -3.683, -16.312], [-10.948, -2.609, -16.295], [-2.467, -1.128, -16.168], [-4.834, 1.8, -16.22], [-7.985, -0.409, -16.094], [-4.189, -2.401, -14.398], [-0.634, 0.172, -14.352], [-7.392, -4.695, -14.273], [-10.513, -2.221, -13.992], [-2.023, -1.727, -13.858], [-5.303, 1.594, -13.905], [-7.668, 1.416, -13.801], [-8.213, -2.039, -13.675], [-3.302, 0.212, -13.476], [-4.64, -5.002, -13.532], [-6.103, -2.988, -13.145], [-2.079, -3.93, -13.097], [-5.955, -0.585, -13.056], [-9.978, -4.233, -12.935], [-5.519, -6.768, -12.251], [-7.944, -0.076, -11.552], [-6.386, -4.679, -11.513], [-4.32, -0.115, -11.228], [-3.718, -4.067, -11.242], [-11.586, -3.919, -11.062], [-8.623, -3.743, -11.033], [-7.88, 1.851, -9.859], [-3.938, -2.056, -9.827], [-3.929, 1.904, -9.828], [-7.938, -1.84, -9.734], [-3.832, -5.889, -9.597], [-1.957, -1.962, -8.364], [-5.902, -2.011, -8.359], [-5.947, 1.97, -8.345], [-5.898, -5.923, -8.295], [-9.781, -1.901, -8.164], [-9.82, -3.944, -6.952], [-1.963, -3.863, -6.911], [-5.912, -3.943, -6.971], [-5.888, -0.017, -6.999], [-1.966, -0.026, -6.968], [-7.861, -3.931, -5.61], [-7.861, 0.0, -5.61], [-3.93, -3.931, -5.61], [-3.93, 0.0, -5.61], [0.0, 0.0, -5.61], [-7.861, -1.965, -4.171], [-7.861, 1.965, -4.171], [-3.93, -1.965, -4.171], [-3.93, 1.965, -4.171], [-3.93, -5.896, -4.171], [-9.826, -1.965, -2.731], [-1.965, -1.965, -2.731], [-5.896, -1.965, -2.731], [-5.896, 1.965, -2.731], [-5.896, -5.896, -2.731], [-9.826, -3.931, -1.39], [-1.965, -3.931, -1.39], [-5.896, -3.931, -1.39], [-5.896, 0.0, -1.39], [-1.965, 0.0, -1.39], [-7.861, -3.931, -0.048], [-7.861, 0.0, -0.048], [-3.93, -3.931, -0.048], [-3.93, 0.0, -0.048], [0.0, 0.0, -0.048], [-7.861, -1.965, 1.39], [-7.861, 1.965, 1.39], [-3.93, -1.965, 1.39], [-3.93, 1.965, 1.39], [-3.93, -5.896, 1.39], [-9.826, -1.965, 2.83], [-1.965, -1.965, 2.83], [-5.896, -1.965, 2.83], [-5.896, 1.965, 2.83], [-5.896, -5.896, 2.83], [-9.826, -3.931, 4.172], [-1.965, -3.931, 4.172], [-5.896, -3.931, 4.172], [-5.896, 0.0, 4.172], [-1.965, 0.0, 4.172], [-7.861, -3.931, 5.513], [-7.861, 0.0, 5.513], [-3.93, -3.931, 5.513], [-3.93, 0.0, 5.513], [0.0, 0.0, 5.513], [-7.872, -1.968, 6.972], [-7.852, 1.962, 6.951], [-3.949, -1.966, 6.928], [-3.853, 1.969, 6.956], [-3.989, -5.899, 6.936], [-5.83, 1.925, 8.329], [-9.904, -1.962, 8.346], [-1.993, -1.944, 8.364], [-5.883, -2.013, 8.418], [-5.863, -5.871, 8.507], [-9.845, -3.958, 9.656], [-2.073, -3.916, 9.698], [-5.761, -0.028, 9.728], [-5.782, -3.893, 9.901], [-2.123, -0.021, 9.842], [-7.868, 3.068, 10.737], [-7.906, -3.44, 10.756], [-7.852, -0.115, 10.739], [-3.795, -3.363, 11.132], [-4.032, -0.297, 11.228], [-8.054, -5.727, 11.836], [-3.771, -5.678, 12.004], [-1.572, 0.479, 12.207], [-5.989, -4.522, 12.323], [-6.394, -1.679, 12.295], [-10.105, -3.877, 12.31], [-1.332, -2.34, 12.298], [-6.364, 1.192, 12.304], [-9.291, -1.222, 12.41], [-8.625, -5.416, 14.313], [-2.482, -0.853, 14.442], [-3.164, -6.298, 14.428], [-5.086, -0.354, 14.283], [-7.807, -0.011, 14.431], [-8.113, -2.754, 14.279], [-5.33, -3.062, 14.51], [-2.712, -3.56, 14.356], [-7.545, 2.732, 14.345], [-5.891, -5.941, 14.568], [-3.565, 0.79, 16.431], [-6.648, -1.55, 16.475], [-9.805, -3.935, 16.447], [-1.175, -2.378, 16.442], [-4.286, -4.725, 16.475], [-3.904, -1.957, 16.574], [-7.07, -4.294, 16.417], [-6.271, 1.202, 16.415], [-9.402, -1.201, 16.427], [-4.701, -7.507, 16.448], [-5.099, -0.394, 18.502], [-8.249, -2.752, 18.475], [-7.43, 2.752, 18.479], [-2.727, -3.539, 18.5], [-5.879, -5.897, 18.492], [-2.31, -0.747, 18.521], [-5.512, -3.194, 18.515], [-8.602, -5.519, 18.509], [-7.857, 0.031, 18.494], [-3.139, -6.297, 18.502], [-3.511, 0.804, 20.603], [-6.665, -1.574, 20.486], [-9.808, -3.949, 20.542], [-1.182, -2.363, 20.577], [-4.292, -4.715, 20.568], [-3.892, -1.94, 20.514], [-7.066, -4.303, 20.602], [-6.288, 1.194, 20.556], [-9.428, -1.208, 20.531], [-4.702, -7.48, 20.578]]}, "structure_relaxed_in_r2scan": {"lattice_angstrom": [[-7.861, 3.931, 0.0], [-3.93, -7.861, 0.0], [-2.242, 3.552, 38.882]], "species": ["Sn", "Sn", "Sn", "Sn", "Sn", "Pd", "Pd", "Pd", "Pd", "Pd", "Pd", "Pd", "Pd", "P", "P", "P", "Pd", "Pd", "Pd", "Pd", "P", "Pd", "Pd", "Pd", "P", "Ga", "Pd", "Ga", "Ga", "Ga", "Ga", "As", "As", "As", "As", "As", "Ga", "Ga", "Ga", "Ga", "Ga", "P", "P", "P", "P", "P", "Ga", "Ga", "Ga", "Ga", "Ga", "As", "As", "As", "As", "As", "Ga", "Ga", "Ga", "Ga", "Ga", "P", "P", "P", "P", "P", "Ga", "Ga", "Ga", "Ga", "Ga", "As", "As", "As", "As", "As", "Ga", "Ga", "Ga", "Ga", "Ga", "P", "P", "P", "P", "P", "Ga", "Ga", "Ga", "Ga", "Ga", "As", "As", "As", "As", "As", "Ga", "Ga", "Ga", "Ga", "Ga", "P", "P", "P", "P", "P", "Ga", "Pd", "Ga", "Pd", "Pd", "Ga", "Ga", "Pd", "Pd", "Pd", "Pd", "Pd", "Pd", "Pd", "Pd", "Pd", "Pd", "Sn", "Pd", "Sn", "Pd", "Sn", "Sn", "Sn", "Pd", "Pd", "Pd", "Pd", "Pd", "Pd", "Pd", "Pd", "Pd", "Pd", "Sn", "Sn", "Sn", "Sn", "Sn", "Pd", "Pd", "Pd", "Pd", "Pd", "Pd", "Pd", "Pd", "Pd", "Pd", "Pd", "Pd", "Pd", "Pd", "Pd"], "cartesian_positions_angstrom": [[-7.526, 2.348, -16.403], [-2.854, -3.878, -16.364], [-5.272, -0.88, -16.342], [-8.312, -3.184, -16.337], [-5.982, -6.306, -16.299], [-5.63, -3.692, -16.298], [-10.974, -2.61, -16.318], [-2.455, -1.132, -16.163], [-4.826, 1.774, -16.206], [-7.983, -0.414, -16.179], [-4.188, -2.389, -14.382], [-0.6, 0.129, -14.353], [-7.401, -4.705, -14.243], [-10.491, -2.214, -14.001], [-2.012, -1.73, -13.798], [-5.332, 1.599, -13.872], [-7.676, 1.359, -13.833], [-8.193, -2.016, -13.728], [-3.306, 0.239, -13.543], [-4.641, -5.001, -13.576], [-6.115, -2.962, -13.159], [-2.1, -3.942, -13.089], [-5.93, -0.573, -13.009], [-9.984, -4.226, -12.924], [-5.518, -6.778, -12.287], [-7.953, -0.077, -11.533], [-6.353, -4.649, -11.507], [-4.212, -0.076, -11.237], [-3.777, -4.041, -11.234], [-11.569, -3.883, -11.038], [-8.665, -3.823, -10.973], [-7.892, 1.862, -9.861], [-3.928, -2.03, -9.81], [-3.938, 1.907, -9.778], [-7.92, -1.861, -9.756], [-3.837, -5.865, -9.574], [-1.948, -1.971, -8.35], [-5.904, -1.997, -8.358], [-5.963, 1.959, -8.323], [-5.902, -5.912, -8.283], [-9.766, -1.901, -8.167], [-9.822, -3.941, -6.946], [-1.961, -3.868, -6.905], [-5.911, -3.931, -6.964], [-5.894, -0.02, -6.984], [-1.963, -0.024, -6.964], [-7.861, -3.931, -5.61], [-7.861, 0.0, -5.61], [-3.93, -3.931, -5.61], [-3.93, 0.0, -5.61], [0.0, 0.0, -5.61], [-7.861, -1.965, -4.171], [-7.861, 1.965, -4.171], [-3.93, -1.965, -4.171], [-3.93, 1.965, -4.171], [-3.93, -5.896, -4.171], [-9.826, -1.965, -2.731], [-1.965, -1.965, -2.731], [-5.896, -1.965, -2.731], [-5.896, 1.965, -2.731], [-5.896, -5.896, -2.731], [-9.826, -3.931, -1.39], [-1.965, -3.931, -1.39], [-5.896, -3.931, -1.39], [-5.896, 0.0, -1.39], [-1.965, 0.0, -1.39], [-7.861, -3.931, -0.048], [-7.861, 0.0, -0.048], [-3.93, -3.931, -0.048], [-3.93, 0.0, -0.048], [0.0, 0.0, -0.048], [-7.861, -1.965, 1.39], [-7.861, 1.965, 1.39], [-3.93, -1.965, 1.39], [-3.93, 1.965, 1.39], [-3.93, -5.896, 1.39], [-9.826, -1.965, 2.83], [-1.965, -1.965, 2.83], [-5.896, -1.965, 2.83], [-5.896, 1.965, 2.83], [-5.896, -5.896, 2.83], [-9.826, -3.931, 4.172], [-1.965, -3.931, 4.172], [-5.896, -3.931, 4.172], [-5.896, 0.0, 4.172], [-1.965, 0.0, 4.172], [-7.861, -3.931, 5.513], [-7.861, 0.0, 5.513], [-3.93, -3.931, 5.513], [-3.93, 0.0, 5.513], [0.0, 0.0, 5.513], [-7.877, -1.964, 6.969], [-7.856, 1.969, 6.95], [-3.945, -1.961, 6.928], [-3.862, 1.978, 6.96], [-4.001, -5.894, 6.931], [-5.842, 1.954, 8.34], [-9.913, -1.949, 8.345], [-1.994, -1.923, 8.373], [-5.884, -2.001, 8.406], [-5.874, -5.846, 8.519], [-9.894, -3.925, 9.655], [-2.057, -3.906, 9.673], [-5.802, -0.0, 9.686], [-5.766, -3.867, 9.885], [-2.118, 0.007, 9.827], [-7.888, 3.019, 10.77], [-7.897, -3.451, 10.723], [-7.859, -0.121, 10.793], [-3.775, -3.387, 11.122], [-4.058, -0.251, 11.169], [-8.077, -5.71, 11.842], [-3.78, -5.699, 12.032], [-1.607, 0.464, 12.196], [-5.995, -4.529, 12.313], [-6.4, -1.689, 12.33], [-10.098, -3.911, 12.295], [-1.311, -2.361, 12.364], [-6.352, 1.169, 12.345], [-9.289, -1.269, 12.435], [-8.624, -5.428, 14.328], [-2.469, -0.863, 14.46], [-3.147, -6.332, 14.427], [-5.082, -0.369, 14.344], [-7.808, -0.045, 14.434], [-8.093, -2.767, 14.337], [-5.314, -3.069, 14.514], [-2.698, -3.57, 14.42], [-7.543, 2.716, 14.386], [-5.89, -5.947, 14.571], [-3.549, 0.778, 16.438], [-6.634, -1.556, 16.497], [-9.799, -3.947, 16.458], [-1.167, -2.4, 16.456], [-4.278, -4.738, 16.458], [-3.898, -1.968, 16.582], [-7.064, -4.302, 16.417], [-6.264, 1.196, 16.403], [-9.391, -1.229, 16.436], [-4.689, -7.522, 16.451], [-5.092, -0.398, 18.499], [-8.242, -2.766, 18.475], [-7.425, 2.74, 18.478], [-2.718, -3.552, 18.499], [-5.873, -5.911, 18.481], [-2.302, -0.762, 18.536], [-5.499, -3.222, 18.528], [-8.603, -5.538, 18.522], [-7.845, 0.028, 18.5], [-3.137, -6.294, 18.519], [-3.514, 0.804, 20.594], [-6.659, -1.57, 20.474], [-9.8, -3.968, 20.535], [-1.175, -2.394, 20.572], [-4.277, -4.723, 20.596], [-3.889, -1.948, 20.507], [-7.06, -4.302, 20.611], [-6.278, 1.177, 20.575], [-9.415, -1.236, 20.547], [-4.691, -7.498, 20.576]]}}], "notes_on_the_results": {"notes": ["in 1 of its 2 cells the two crystals have mixed, so the interface isn't abrupt: the barrier there is that of the mixed layer found, and not of the contact's own crystal and face, and the interface energy includes the heat of that reaction, as far as this thin cell and short search let it go", "the search could add or remove atoms at the chemical potentials given, as if from a reservoir, and the interface energy includes what that gained; had the two crystals been their only source, with pure elements left over or the alloy's proportions shifted, the same cells would give 0.98 J/m², or less if those elements reacted in turn", "along (001) this ordered alloy is a stack of pure planes, and the search tried only three of each face's four endings, so which parent compound's layer meets the contact, and a surplus of up to a plane, may come from that limit or from only a slight preference"]}, "run_times": ["structure search with the learned potential PET-MAD, 2 runs (136 to 160 atoms): 847 to 1,088 s each on 16 vCPUs (AMD EPYC).", "r²SCAN relaxation in our DFT code, 2 runs (136 to 160 atoms): 213 to 282 s each on 16 vCPUs (AMD EPYC).", "r²SCAN single point in our DFT code (136 atoms): 1,033 s on 16 vCPUs (Intel Xeon).", "r²SCAN single point in our DFT code (160 atoms): 186 s on 60 vCPUs (Intel Xeon)."]}